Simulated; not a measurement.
{"formula": "Sr4PdSn", "space_group": "C2/c", "property": "orbital make-up of the electronic states", "method": {"name": "r²SCAN, with Löwdin's projections of the states", "program": "our DFT code", "known_error": "In our tests on 61 crystals, our DFT code and VASP agreed within 0.05 eV on a centre and 1 point on a share nine times in ten, but another choice of orbitals often changes a share by 10 to 60% of itself, and typically moves a centre by 0.1 eV, or by 0.3 for an early metal's d and 0.7 for a metal's p."}, "notes": ["Our DFT code projects the states on free atoms' orbitals, made orthogonal by Löwdin's method, and our own script averages over energy, so counts and shares are approximate.", "A shell's centre is the mean energy of the middle 80% of its filled states, over all its element's atoms, and its marks are the means around their 10% and 90% points. Its count includes its share of the bonds, so a formally empty shell has one too.", "Energies are from the Fermi level, and states are counted down to −12 eV, or −17 for Sn 5s and Sn 5p. A shell may have gaps between its marks, so its centre is a mean and needn't be a level. Weight in a distant band can pull a mark far out, and the centre too.", "Densities of states are of both spins, and are converged to about 5%, except beside narrow peaks and in dips. Those at the Fermi level are averaged over about 0.1 eV, so beside a steep edge they take in its tail.", "The rest of the states lies in shells that aren't named, such as most elements' outer s, or in no orbital, as between the atoms. Most metals' empty p shells aren't projected on, so their neighbours' counts and shares take in part of that weight.", "The empty d shell of Sr is projected on for the shares, and not for the counts.", "The d shell of Sr is wide enough to take in part of the neighbours' states, so its weight at the Fermi level can be too high.", "These states are calculated without spin–orbit coupling, which would split Sn 5p."], "structure": {"cell": {"a": 10.143, "b": 14.918, "c": 7.288, "beta": 123.67}, "sites": [["Sr", "8f", 0.1198, 0.1787, 0.0901], ["Sr", "8f", 0.2115, 0.4448, 0.279], ["Pd", "4e", 0, 0.0046, 0.25], ["Sn", "4e", 0, 0.6347, 0.25]], "relaxed_in": "r²SCAN", "starting_structure": "a calculated one from the Alexandria database"}, "values": {"filled_shells": {"Pd 4d": {"electrons_per_atom": 9.7, "centre_eV": -2.8, "lower_mark_eV": -3.0, "upper_mark_eV": -2.4}, "Sn 5s": {"electrons_per_atom": 1.8, "centre_eV": -6.96, "lower_mark_eV": -7.1, "upper_mark_eV": -5.2}, "Sn 5p": {"electrons_per_atom": 4.3, "centre_eV": -1.43, "lower_mark_eV": -2.4, "upper_mark_eV": -0.6}}, "states_at_the_fermi_level_per_eV_per_atom": 0.55, "mean_states_per_eV_per_atom_in_ranges_from_the_fermi_level": {"−1.5 to 0 eV": 0.59, "−0.3 to 0 eV": 0.54, "0 to 0.3 eV": 0.56, "0 to 1.5 eV": 0.93}, "shares_at_the_fermi_level_percent": {"Sr 4d": 59, "Sn 5p": 12, "Pd 4d": 2, "Sn 5s": 1, "the rest": 27}, "states_at_the_fermi_level_per_eV_per_atom_of_its_element": {"Sr 4d": 0.48, "Pd 4d": 0.06, "Sn 5s": 0.018, "Sn 5p": 0.4}}, "ground_state": {"method": "r²SCAN", "program": "our DFT code", "energy_above_hull_meV_per_atom": 86, "magnetic_order": "none"}, "notes_on_the_results": {"notes": ["Within 1.5 eV of the Fermi level the density of states, per eV and atom and averaged over about 0.1 eV, is highest (1.33) at +1.10 eV. Within 1.5 eV of the Fermi level it is lowest (0.17) at −0.75 eV."]}, "run_times": {"this_property": ["Our DFT code, r²SCAN single point with density of states, 2 runs (12 atoms, 6×6×6 k-mesh, 10×10×10 k-mesh for the density of states): 2.2 to 2.4 min each on 16 vCPUs (Intel Xeon).", "Of these, the runs added for the analysis of the shells (methods run: r²SCAN) used 35 vCPU-minutes.", "Of these, the runs added for the analysis of the Fermi level (methods run: r²SCAN) used 39 vCPU-minutes.", "A calculation may also rest on runs that weren't added for it."]}}